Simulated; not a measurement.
{"formula": "MgO", "space_group": "Fm-3m", "property": "the electronic and static permittivities, Born charges and optical vibrations at Γ", "method": {"name": "the dielectric response, starting from the crystal as relaxed in revPBE", "program": "our DFT code", "run_in": "revPBE", "as_run": ["Our DFT code calculated the response to a field and the vibrations at Γ by perturbation theory in revPBE, for the relaxed crystal."], "by_quantity": ["birefringence: revPBE, of the electrons alone, at long wavelengths; in size", "refractive index: revPBE, of the electrons alone, at long wavelengths"], "in_general": "Perturbation theory gives the electronic permittivity and, except in most magnets, the Born charges. Where it can't take the ground state's functional, another stands in. Harmonic vibrations give the ions' part. Against measurements, r²SCAN's electronic permittivity was typically 5% off (HSE06's 2%), at worst 31% high or 66% low, and the top frequency 3%. Across 120 crystals, r²SCAN's static permittivity was typically 4% off below 20, and 21% above. Our DFT code gives the electrons' response and force constants. A repeat uses VASP. Our own scripts take slopes where runs give only forces or Berry phases, impose symmetry and sum rules, find the modes, and apply Gonze and Lee's formulas."}, "notes": ["Our DFT code calculated the response to a field and the vibrations at Γ by perturbation theory in revPBE, for the relaxed crystal."], "structure": {"cell": {"a": 4.289}, "sites": [["Mg", "4a", 0, 0, 0], ["O", "4b", 0.5, 0.5, 0.5]], "relaxed_in": "revPBE", "starting_structure": "a measured one from the Crystallography Open Database"}, "values": {"electronic_permittivity": 3.25, "static_permittivity": 11.8, "refractive_index": 1.804, "birefringence": 0, "lowest_optical_vibration_at_Γ_in_cm⁻¹": 350, "highest_vibration_at_Γ_without_the_longitudinal_shift_in_cm⁻¹": 350, "highest_vibration_at_Γ_with_the_longitudinal_shift_in_cm⁻¹": 666}, "notes_on_the_results": {"notes": ["Electronic permittivity ε∞, with the ions held: 3.25. Well below the gap and above the vibrations, the mean gives a refractive index of 1.804.", "Born charges in e, as means over directions: Mg +2.01, O −2.01.", "Static permittivity, with the ions free and the cell held: 11.8. The ions' part comes from the vibration at 350 cm⁻¹, whose kinetic energy is 60% O and 40% Mg.", "Optical vibrations at Γ, without the longitudinal shift, in cm⁻¹: 350* (×3). Those marked * are infrared-active. With the field that a long polar wave brings, the highest frequency in any direction is 666 cm⁻¹."]}, "run_times": {"this_calculation": ["Our DFT code, revPBE DFPT Γ-point phonons, permittivity and Born charges with their ground state (2 atoms, 432 k-points, 576-point k-mesh for the field's response in a reduced basis): 18 s on 4 vCPUs (Intel Xeon)."]}}